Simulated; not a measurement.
{"film": "amorphous In–Sn–Zn oxide (In:Sn:Zn = 4:1:1)", "defect": "one added H", "series": "Added H atoms in amorphous In–Sn–Zn oxide (In:Sn:Zn = 4:1:1), from site to site", "method": "Plane-wave PAW DFT in our DFT code, at the one k-point (¼, ¼, ¼) and at the film's own fixed lattice. r²SCAN found the structures, with the middle of a smooth cutoff at 330 eV in the searches and then at 540 eV. HSE06, DD-PBE0 and HISS are single points at those structures, at 510 eV. DD-PBE0 has 1/ε∞ = 0.248 of exact exchange, by the film's calculated ε∞, and HISS is a double range-separated hybrid. An even number of electrons was relaxed without spin, and then tested for a lower magnetic state in r²SCAN, but in the hybrids only at saddles with a narrow gap. \"HSE06, relaxed\" is no single point, but has each structure converged again in HSE06. At each charge DFT relaxed starting structures about the site, and for a full shell that stayed there a learned potential proposed more. The lowest form at the site was taken, which needn't be the lowest in the cell. Where hops were searched, it then settled, step by step, into any lower minimum that it reaches with its electrons kept, either over less than 0.2 eV or, if that minimum is no hop away, by a way no higher than its lowest hop. Values are for the settled form unless they say otherwise. H was searched throughout one sphere, of radius 3.5 Å about an O, so its forms lie at different places. At +1 it's a hydroxyl. At −1 it was searched as H⁻ on metal, and separately as a hydroxyl beside two electrons that metals trap within 4.2 Å of the H, and a level takes the lower of those in each method unless it says otherwise. That second search mostly began by drawing two metals together as the O between them made way, or by making room for a lone pair on any Sn, Sb or Ge. It had no learned potential, hops or settling, so how fast its form arises is unknown, and charge 0 wasn't started from it. A hop moves an O or H by over 1.5 Å to another site, or changes what an H is bonded to. It keeps any trapped electrons at every minimum and saddle on its way, and in r²SCAN has a barrier back of at least 0.15 eV. Its barrier is r²SCAN's highest saddle over the start, with no zero-point energy or correction for images. Where it has several, those within 0.1 eV of that one were tested too, and some lower ones, as where its prefactor is large. Its rate adds the waiting time over any of them that lengthens the wait by a quarter or more in some method. An untested one may still be the slowest. A rate is along that one way, and counts no time in any minimum but the start. A hop's end may fall further. A single hop may be undone, so these aren't the activation energies of diffusion. Climbing-image nudged elastic bands (NEBs) ran towards the likeliest neighbouring minima. A saddle was sought at each hump, and any that converged was relaxed down both sides, until saddles, or NEBs with no hump, joined the two ends, or a few rounds had run. The lowest hops found are given, with each sort of end in turn. Rates are from harmonic transition-state theory with quantum modes and no thermal expansion, times Skodje and Truhlar's tunnelling factor for a parabolic barrier. A prefactor is one saddle's rate divided by exp(−barrier/kT), so it includes the zero-point energy, which the barrier leaves out. Every method's rate has r²SCAN's prefactor, in which any other mode within 15 cm⁻¹ of zero counts as 15. The modes are the whole cell's, at the lower cutoff. Structures and charges are r²SCAN's. A metal counts as bonded to O and to H within 2.65 and 2.45 Å for In, 2.6 and 2.35 Å for Sn and 2.5 and 2.25 Å for Zn. A bond to O is broken or made if it passes that by 0.15 Å on both sides. Coordinates are in Å from the O, the vacant site, the H or the middle of two H.", "film's_making": "The film is modelled by 6 cubic and periodic cells of 150 atoms, with no surface and no hydrogen of their own. They're fully oxidised (In at +3, Sn at +4, Zn at +2), so no cation dopes them, and they have no carriers. A learned potential cooled each from a melt, at 30 K/ps from 1,900 to 700 K, at no pressure. Its cations began mixed at random, and cells so small can't show whether they would separate. r²SCAN relaxed the cells to zero pressure, though a cube keeps a shear stress, mostly of 1 to 2 GPa, and aged them: it put a vacancy (neutral, and +2) or a proton at each O, or a hydride beside each metal atom, relaxed, undid that and relaxed again, and kept forms that were over 0.04 eV lower with no O–O or metal–metal bond. A wider search can still find lower ones. A sputtered or ALD film isn't made so, and its structure may differ.", "known_errors": "A random sample of defects was repeated, across some tens of amorphous oxides of In or Sn with various other cations. At the same structures, 55 r²SCAN barriers differed in VASP by 0.04 eV (root mean square; 5% of their mean). Against the RPA at the same structures, 227 barriers differed by 14% of their mean in r²SCAN, 8% in HSE06, 7% in DD-PBE0 and 18% in HISS (root mean squares). On average r²SCAN's were 7% lower, and HISS's 7% higher. The following tests are of the same methods in amorphous In–Ga–Zn oxides, and not in this film. At 34 sites r²SCAN's search was repeated with twice the effort and another seed. Of their 50 lowest barriers, 37 stayed within 0.05 eV. The rest moved by a median of 24%, and three several-fold, mostly as the defect began in another form. At the full cutoff and with opposite finite differences, 12 hops' r²SCAN prefactors moved by 0.08 of a decade (root mean square; 20%), but the harmonic approximation itself wasn't tested. Converged again in cells eight times as large, in r²SCAN at the lower cutoff, 61 barriers moved by 0.10 eV (root mean square; 12% of their mean), and most where the defect rearranges the film widely. Nine more had saddles whose filled level lay over r²SCAN's conduction edge or within 0.3 eV of it, and at least four of those ionised. Even with their electrons kept at the defect, the nine fell by 25% on average (17% in HSE06 at those structures), and two by over 75%. ", "lab_check": "Nothing that this method gives for defects in this film has been checked against measurements. Against six measured amorphous oxides with Sn or Mg, HSE06's gaps were on average 31% too narrow, and HISS's and DD-PBE0's 12 and 15% off (root mean squares). What follows is of the same method in oxides of In, Ga and Zn alone. We found no measurement of single hops in a film, or of H⁻'s, so only H⁺'s long-range diffusion was tested. For H⁺ in crystalline In₂O₃, HSE06's diffusivity at 450 °C was 6 times the measured one, within our bar of 30 times, but its activation energy was 44% (0.21 eV) too high, which misses our bar of 25%. In amorphous InGaZnO₄, HSE06's diffusivity (a geometric mean of eight cells) was off from four measured ones by a factor of 12 (from the logarithms' root mean square), within the bar of 30, being about 12 times too low at 100 °C and 19 times too high at 400. Its activation energy was 54% (0.44 eV) over the slope through those four, which misses the bar of 25%, and the other methods' were 46 to 68% over. The search was widened after the first comparison, in which HSE06 had a factor of 14 and 61%. The four are from one study, by way of a later paper's figure, of films rich in H whose ratio we took to be 1:1:1, and don't lie on one line: deuterium's slope up to 200 °C is 0.89 eV, and H's from 300 °C is 1.29. In crystalline ZnO, where we set no bar as measured slopes disagree, HSE06's diffusivity at 300 °C was about 85 times two measured ones, which traps may lower. Models of films' anneals and transistors' drift that were built on like calculations have missed their tests against measurements.", "cell": {"atoms": "In40 Sn10 Zn10 O90", "side_Å": 12.44, "film's_density_g/cm³": 6.72}, "site": "cell 4, site 105, an O that was chosen at random, apart from its cell's others", "charges": [{"charge": "+1", "start": {"hydrogen_is": "a hydroxyl", "hydrogen": [{"nearest_O_Å": 0.968, "next_O_Å": 2.57, "between_those_O_Å": 3.51, "nearest_O's_metals": "Zn at 2.12 Å (5 O), In at 2.17 Å (5 O), In at 2.26 Å (6 O)", "Bader_charge_e": 0.57}]}, "search": "18 relaxations at neighbouring places, 27 NEBs and 37 saddles", "hops": [{"hop": "the proton moves to another O", "saddles_on_the_way": 1, "H_moves_Å": [1.71], "film's_change": {"furthest_move": "O by 1.19 Å", "move_over_0.5_Å": "4 O", "bonds_broken": "3 In–O", "bonds_made": "1 In–O"}, "saddle": {"its_unstable_mode_moves_most": "H", "hydrogen": [{"nearest_O_Å": 1.151, "next_O_Å": 1.27, "between_those_O_Å": 2.36, "nearest_O's_metals": "Zn at 1.97 Å (4 O), Zn at 2.07 Å (5 O), In at 2.09 Å (5 O)", "Bader_charge_e": 0.62}], "atoms_within_3.5_Å_of_the_moving_H_xyz": "H 0.00 0.00 0.00; O -0.62 -0.14 -0.96; O 0.77 -0.39 0.93; Zn -0.90 -1.70 0.38; Zn 1.00 0.41 -1.95; O -1.99 -0.71 1.71; In 2.74 0.20 0.86; O 0.45 2.25 -1.84; O 2.76 -0.09 -1.24; In 0.39 -1.23 2.82; In -2.47 -0.38 -1.90; O -0.68 -3.07 -0.96; O -1.30 2.61 1.57; O -2.94 1.40 -0.74; O 0.18 -3.02 1.64; Sn -2.85 1.20 1.59", "imaginary_wavenumber_cm⁻¹": 712}, "end": {"hydrogen_is": "a hydroxyl", "hydrogen": [{"nearest_O_Å": 0.966, "next_O_Å": 2.26, "between_those_O_Å": 2.67, "nearest_O's_metals": "Zn at 2.00 Å (4 O), Zn at 2.02 Å (5 O), In at 2.12 Å (5 O)", "Bader_charge_e": 0.58}]}, "end_over_the_start_eV": {"r²SCAN": 0.11, "HSE06": -0.01, "DD-PBE0": -0.01, "HISS": -0.15, "HSE06, relaxed": -0.06}, "barrier_eV": {"r²SCAN": 0.47, "HSE06": 0.39, "DD-PBE0": 0.4, "HISS": 0.37, "HSE06, relaxed": 0.38}, "barrier's_range_across_methods": {"eV": 0.11, "percent_of_their_mean": 27}, "zero-point_change_eV": -0.09, "rates": {"100 °C": {"prefactor_THz": 30.0, "log10_of_the_rate_per_second": {"r²SCAN": 7.1, "HSE06": 8.2, "DD-PBE0": 8.0, "HISS": 8.5, "HSE06, relaxed": 8.4}, "range_in_decades": 1.5, "H's_rate_over_D's": 4.2}, "250 °C": {"prefactor_THz": 11.0, "log10_of_the_rate_per_second": {"r²SCAN": 8.5, "HSE06": 9.3, "DD-PBE0": 9.2, "HISS": 9.5, "HSE06, relaxed": 9.4}, "range_in_decades": 1.0, "H's_rate_over_D's": 2.9}, "400 °C": {"prefactor_THz": 6.2, "log10_of_the_rate_per_second": {"r²SCAN": 9.2, "HSE06": 9.9, "DD-PBE0": 9.8, "HISS": 10.1, "HSE06, relaxed": 10.0}, "range_in_decades": 0.8, "H's_rate_over_D's": 2.3}}}, {"hop": "the proton moves to another O", "saddles_on_the_way": 1, "H_moves_Å": [1.97], "film's_change": {"furthest_move": "O by 1.16 Å", "move_over_0.5_Å": "6 O and 5 In", "bonds_broken": "3 In–O and 2 Zn–O", "bonds_made": "3 In–O"}, "saddle": {"its_unstable_mode_moves_most": "H", "hydrogen": [{"nearest_O_Å": 1.217, "next_O_Å": 1.24, "between_those_O_Å": 2.42, "nearest_O's_metals": "Zn at 1.94 Å (4 O), In at 2.12 Å (6 O), In at 2.25 Å (6 O)", "Bader_charge_e": 0.59}], "atoms_within_3.5_Å_of_the_moving_H_xyz": "H 0.00 0.00 0.00; O 0.45 -0.69 -0.90; O -0.27 0.41 1.14; In 0.44 -1.82 1.05; In 0.11 2.42 0.26; O 2.00 1.54 0.09; O -2.35 -0.73 -0.59; Zn -1.05 -1.50 -1.82; In 2.45 -0.03 -1.20; O 2.28 -1.05 1.14; In -2.09 -0.29 2.15; Zn 2.12 0.82 1.99; O -1.58 2.54 -0.89; O -0.97 -2.04 2.51; Sn -3.15 1.15 -0.79", "imaginary_wavenumber_cm⁻¹": 994}, "end": {"hydrogen_is": "a hydroxyl", "hydrogen": [{"nearest_O_Å": 1.01, "next_O_Å": 1.56, "between_those_O_Å": 2.56, "nearest_O's_metals": "In at 2.22 Å (5 O), In at 2.23 Å (6 O), In at 2.29 Å (5 O)", "Bader_charge_e": 0.6}]}, "end_over_the_start_eV": {"r²SCAN": 0.1, "HSE06": 0.09, "DD-PBE0": 0.09, "HISS": 0.09, "HSE06, relaxed": 0.06}, "barrier_eV": {"r²SCAN": 0.56, "HSE06": 0.55, "DD-PBE0": 0.56, "HISS": 0.6, "HSE06, relaxed": 0.53}, "barrier's_range_across_methods": {"eV": 0.06, "percent_of_their_mean": 11}, "zero-point_change_eV": -0.08, "rates": {"100 °C": {"prefactor_THz": 47.0, "log10_of_the_rate_per_second": {"r²SCAN": 6.1, "HSE06": 6.2, "DD-PBE0": 6.1, "HISS": 5.6, "HSE06, relaxed": 6.5}, "range_in_decades": 0.9, "H's_rate_over_D's": 5.0}, "250 °C": {"prefactor_THz": 14.0, "log10_of_the_rate_per_second": {"r²SCAN": 7.7, "HSE06": 7.8, "DD-PBE0": 7.8, "HISS": 7.4, "HSE06, relaxed": 8.0}, "range_in_decades": 0.6, "H's_rate_over_D's": 3.1}, "400 °C": {"prefactor_THz": 7.9, "log10_of_the_rate_per_second": {"r²SCAN": 8.7, "HSE06": 8.8, "DD-PBE0": 8.7, "HISS": 8.4, "HSE06, relaxed": 8.9}, "range_in_decades": 0.5, "H's_rate_over_D's": 2.5}}}, {"hop": "the proton moves to another O", "saddles_on_the_way": 2, "H_moves_Å": [1.17], "film's_change": {"furthest_move": "In by 0.55 Å", "move_over_0.5_Å": "1 In, 2 O and 1 Zn", "bonds_broken": "1 In–O and 1 Zn–O", "bonds_made": "2 In–O and 1 Zn–O"}, "saddle": {"its_unstable_mode_moves_most": "H", "hydrogen": [{"nearest_O_Å": 1.213, "next_O_Å": 1.23, "between_those_O_Å": 2.34, "nearest_O's_metals": "In at 2.09 Å (5 O), Zn at 2.13 Å (5 O), In at 2.20 Å (6 O)", "Bader_charge_e": 0.6}], "atoms_within_3.5_Å_of_the_moving_H_xyz": "H 0.00 0.00 0.00; O 1.14 -0.33 -0.24; O -1.12 -0.40 0.33; Zn -0.23 -1.84 -0.83; In 0.86 -1.17 1.77; Sn -2.42 1.16 0.40; O -0.89 2.61 0.45; O 0.51 0.66 2.67; O -0.11 -1.21 -2.63; Zn 1.28 0.17 -2.85; In 0.84 2.56 1.61; O 0.81 -2.97 0.73; In 3.15 0.26 -0.28; O -2.36 1.25 -1.99; O 2.69 1.58 1.25", "imaginary_wavenumber_cm⁻¹": 1075}, "end": {"hydrogen_is": "a hydroxyl", "hydrogen": [{"nearest_O_Å": 0.989, "next_O_Å": 1.75, "between_those_O_Å": 2.52, "nearest_O's_metals": "Sn at 2.06 Å (6 O), Zn at 2.15 Å (5 O)", "Bader_charge_e": 0.6}]}, "end_over_the_start_eV": {"r²SCAN": 0.45, "HSE06": 0.35, "DD-PBE0": 0.35, "HISS": 0.26, "HSE06, relaxed": 0.35}, "barrier_eV": {"r²SCAN": 0.68, "HSE06": 0.62, "DD-PBE0": 0.63, "HISS": 0.63, "HSE06, relaxed": 0.63}, "barrier's_range_across_methods": {"eV": 0.06, "percent_of_their_mean": 9}, "zero-point_change_eV": -0.09, "rates": {"100 °C": {"prefactor_THz": 60.0, "log10_of_the_rate_per_second": {"r²SCAN": 4.6, "HSE06": 5.4, "DD-PBE0": 5.2, "HISS": 5.3, "HSE06, relaxed": 5.3}, "range_in_decades": 0.8, "H's_rate_over_D's": 5.1}, "250 °C": {"prefactor_THz": 17.0, "log10_of_the_rate_per_second": {"r²SCAN": 6.7, "HSE06": 7.2, "DD-PBE0": 7.1, "HISS": 7.2, "HSE06, relaxed": 7.2}, "range_in_decades": 0.5, "H's_rate_over_D's": 3.2}, "400 °C": {"prefactor_THz": 9.2, "log10_of_the_rate_per_second": {"r²SCAN": 7.9, "HSE06": 8.3, "DD-PBE0": 8.2, "HISS": 8.3, "HSE06, relaxed": 8.3}, "range_in_decades": 0.4, "H's_rate_over_D's": 2.5}}}]}, {"charge": "−1", "start": {"hydrogen_is": "H on metal", "hydrogen": [{"nearest_O_Å": 2.627, "its_metals": "In at 2.02 Å (5 O), In at 2.06 Å (5 O)", "Bader_charge_e": -0.5}]}, "search": "22 relaxations at neighbouring places, 15 NEBs and 18 saddles", "ionising": "It can give electrons to the conduction band, as it becomes a hydroxyl. In r²SCAN the lowest such way found has its top 0.93 eV over the start. That is only an upper bound, and has no rate, since the band lies well over its true edge at this k-point.", "hops": [{"hop": "H moves among the metals", "saddles_on_the_way": 1, "H_moves_Å": [2.51], "film's_change": {"furthest_move": "O by 1.35 Å", "move_over_0.5_Å": "1 O", "bonds_broken": "1 In–O and 1 Sn–O", "bonds_made": "2 In–O and 1 Zn–O"}, "saddle": {"its_unstable_mode_moves_most": "H", "hydrogen": [{"nearest_O_Å": 2.328, "its_metals": "Zn at 1.81 Å (4 O), Sn at 2.18 Å (6 O)", "Bader_charge_e": -0.46}], "atoms_within_3.5_Å_of_the_moving_H_xyz": "H 0.00 0.00 0.00; Zn 0.02 -1.81 -0.18; Sn -1.98 0.53 0.76; O -0.60 2.13 0.73; O -1.27 -1.50 1.33; In 1.08 1.60 1.77; O -2.08 0.63 -1.56; O 0.21 -1.68 -2.10; O 1.97 -2.04 0.33; Zn 1.62 -0.38 -2.40; O 1.07 1.46 -2.44; O 0.84 -0.21 2.95; In -0.89 2.17 -2.46; In -1.71 -1.20 -2.76", "imaginary_wavenumber_cm⁻¹": 215}, "end": {"hydrogen_is": "H on metal", "hydrogen": [{"nearest_O_Å": 2.376, "its_metals": "Sn at 1.76 Å (5 O), Zn at 1.92 Å (4 O)", "Bader_charge_e": -0.4}]}, "end_over_the_start_eV": {"r²SCAN": 0.05, "HSE06": 0.07, "DD-PBE0": 0.07, "HISS": 0.04, "HSE06, relaxed": 0.06}, "barrier_eV": {"r²SCAN": 0.66, "HSE06": 0.7, "DD-PBE0": 0.7, "HISS": 0.8, "HSE06, relaxed": 0.69}, "barrier's_range_across_methods": {"eV": 0.14, "percent_of_their_mean": 20}, "zero-point_change_eV": -0.03, "rates": {"100 °C": {"prefactor_THz": 15.0, "log10_of_the_rate_per_second": {"HSE06": 3.7, "DD-PBE0": 3.6, "HISS": 2.3, "HSE06, relaxed": 3.8}, "range_in_decades": 1.5, "H's_rate_over_D's": 1.2}, "250 °C": {"prefactor_THz": 13.0, "log10_of_the_rate_per_second": {"HSE06": 6.3, "DD-PBE0": 6.3, "HISS": 5.4, "HSE06, relaxed": 6.4}, "range_in_decades": 1.0, "H's_rate_over_D's": 1.2}, "400 °C": {"prefactor_THz": 12.0, "log10_of_the_rate_per_second": {"HSE06": 7.8, "DD-PBE0": 7.8, "HISS": 7.1, "HSE06, relaxed": 7.9}, "range_in_decades": 0.8, "H's_rate_over_D's": 1.1}}, "notes": ["At the saddle, in r²SCAN, the highest filled level lies over the conduction edge or within 0.3 eV of it, so in a larger cell the band may take its electrons."]}, {"hop": "H moves among the metals", "saddles_on_the_way": 2, "H_moves_Å": [2.79], "film's_change": {"furthest_move": "O by 1.16 Å", "move_over_0.5_Å": "2 O", "bonds_broken": "2 In–O and 1 Zn–O", "bonds_made": "1 Sn–O"}, "saddle": {"its_unstable_mode_moves_most": "H", "hydrogen": [{"nearest_O_Å": 2.335, "its_metals": "In at 1.79 Å (4 O)", "Bader_charge_e": -0.36}], "atoms_within_3.5_Å_of_the_moving_H_xyz": "H 0.00 0.00 0.00; In -0.45 -0.87 1.50; O 1.52 1.63 0.71; O -2.32 -0.60 0.57; Zn -0.17 2.50 0.54; O 1.61 -1.54 1.57; O -0.51 -1.10 -2.58; Zn 2.87 -0.11 0.79; O -0.66 0.71 3.02; O -2.70 1.32 -1.42", "imaginary_wavenumber_cm⁻¹": 195}, "end": {"hydrogen_is": "H on metal", "hydrogen": [{"nearest_O_Å": 2.263, "its_metals": "Zn at 1.69 Å (4 O), In at 1.95 Å (4 O)", "Bader_charge_e": -0.42}]}, "end_over_the_start_eV": {"r²SCAN": 0.53, "HSE06": 0.46, "DD-PBE0": 0.47, "HISS": 0.38}, "barrier_eV": {"r²SCAN": 0.75, "HSE06": 0.68, "DD-PBE0": 0.68, "HISS": 0.62, "HSE06, relaxed": 0.69}, "barrier's_range_across_methods": {"eV": 0.13, "percent_of_their_mean": 19}, "zero-point_change_eV": 0.01, "rates": {"100 °C": {"prefactor_THz": 7.2, "log10_of_the_rate_per_second": {"HSE06": 3.7, "DD-PBE0": 3.6, "HISS": 4.4, "HSE06, relaxed": 3.5}, "range_in_decades": 0.9, "H's_rate_over_D's": 1.1}, "250 °C": {"prefactor_THz": 8.6, "log10_of_the_rate_per_second": {"HSE06": 6.4, "DD-PBE0": 6.4, "HISS": 6.9, "HSE06, relaxed": 6.3}, "range_in_decades": 0.7, "H's_rate_over_D's": 1.1}, "400 °C": {"prefactor_THz": 9.3, "log10_of_the_rate_per_second": {"HSE06": 7.9, "DD-PBE0": 7.9, "HISS": 8.3, "HSE06, relaxed": 7.8}, "range_in_decades": 0.5, "H's_rate_over_D's": 1.2}}, "notes": ["At the saddle, in r²SCAN, the highest filled level lies over the conduction edge or within 0.3 eV of it, so in a larger cell the band may take its electrons.", "At the end, relaxing in HSE06 led to another structure, with a move of 0.5 Å, so that has no value."]}]}], "note_on_the_runs": "A run of rough relaxations has up to four, with the time of all and the steps of the longest.", "run_times": ["rough r²SCAN relaxations of a search, in our DFT code, 11 runs (151 atoms): 135 to 2,258 s each on 4 vCPUs (AMD EPYC, AMD EPYC 9755, Intel Xeon).", "rough r²SCAN bands, with their saddles and descents, in our DFT code, 42 runs (151 atoms): 255 to 7,775 s each on 4 vCPUs (AMD EPYC, AMD EPYC 9755, Intel Xeon).", "r²SCAN saddle search and single point, in our DFT code, 6 runs (151 atoms): 155 to 633 s each on 8 vCPUs (AMD EPYC, AMD EPYC 9755, Intel Xeon).", "single points in HSE06, DD-PBE0, HISS, with the search for lower states, in our DFT code, 10 runs (151 atoms): 36 to 46 s each on one H100.", "HSE06 saddle search and single point, in our DFT code, 5 runs (151 atoms): 27 to 32 s each on one H100.", "r²SCAN relaxation and single point, in our DFT code, 5 runs (151 atoms): 179 to 218 s each on 8 vCPUs (AMD EPYC, AMD EPYC 9755).", "HSE06 relaxation and single point, in our DFT code, 5 runs (151 atoms): 21 to 28 s each on one H100.", "the whole cell's rough r²SCAN force constants, by finite differences, in our DFT code, 7 runs (151 atoms): 140 to 203 s each on one H100."]}